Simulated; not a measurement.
{"formula": "BaGaAs2", "space_group": "C2/c", "property": "Bader charges", "method": {"name": "r²SCAN+rVV10, with Bader's analysis of the density", "program": "our DFT code", "known_error": "In our tests on over 100 crystals, our DFT code's and VASP's mean charges of an element differed by 0.01 e in the median, and by about 0.3 e at most, in perchlorates, where our DFT code's match a calculation with all the electrons."}, "notes": ["Sites are numbered by element in the order of the structure's list, and are given only where an element's atoms differ by 0.05 e or more.", "A Bader charge is not an oxidation state: in a salt it's usually smaller, and in an alloy it also counts how the atoms share the space.", "Our own script averages the atoms' charges, and gives any maximum of the density on a bond between two like atoms of a non-metal or metalloid to those atoms."], "caution": "The crystal's structure or ground state is in some doubt; see the notes after the results.", "values": {"mean_charges_e": {"Ba": 1.32, "Ga": 0.64, "As": -0.98}, "charges_of_unlike_sites_e": {"As1": -1.16, "As2": -1.14, "As3": -0.78, "As4": -0.81, "As5": -1.18}, "mean_basin_volumes_Å3": {"Ba": 29.6, "Ga": 16.7, "As": 32.0}}, "structure": {"cell": {"a": 10.637, "b": 12.126, "c": 14.581, "beta": 110.06}, "sites": [["Ba", "8f", 0.1065, 0.0353, 0.3894], ["Ba", "8f", 0.176, 0.2847, 0.1248], ["Ga", "8f", 0.0943, 0.3542, 0.6699], ["Ga", "8f", 0.1568, 0.3962, 0.3517], ["As", "4e", 0, 0.2641, 0.25], ["As", "4e", 0, 0.7902, 0.25], ["As", "8f", 0.074, 0.4705, 0.9528], ["As", "8f", 0.1675, 0.2286, 0.5446], ["As", "8f", 0.2293, 0.0295, 0.2164]], "relaxed_in": "r²SCAN+rVV10", "starting_structure": "a calculated one from the Alexandria database"}, "ground_state": {"method": "r²SCAN+rVV10", "program": "our DFT code", "energy_above_hull_meV_per_atom": 96, "magnetic_order": "none"}, "notes_on_the_results": {"notes": ["The remaining notes are on the crystal's structure and ground state.", "At its size, the gap in r²SCAN+rVV10 is typically 20 to 40% too narrow, by our tests, and can be under half the real one."]}, "run_times": {"this_property": ["Our DFT code, r²SCAN+rVV10 single point with Bader charges (32 atoms, 45 k-points): 58 s on 16 vCPUs (Intel Xeon)."]}}